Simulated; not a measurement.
{"formula": "Ce3ZnS6", "space_group": "Cmc2_1", "property": "electric field gradients and quadrupole couplings", "method": {"name": "r²SCAN", "program": "dft", "known_error": "In our tests on 74 crystals, none a known magnet or with a U, 83 quadrupole couplings lay typically 10% from the measured ones, but small ones can be far off, and in four salts with nearly degenerate d orbitals Fe's Mössbauer splittings were mostly 1.6 to 3 times too large."}, "notes": ["The gradients are for atoms at rest. Vzz is the tensor's principal value of largest size. A coupling is the size of eQVzz/h, for the isotope's tabulated quadrupole moment Q (Stone, IAEA, INDC(NDS)-0833, 2021). A site's number counts its element's sites in the structure's order.", "Spin–orbit coupling is left out, which can move the gradients at and beside Ce. In our tests it moved some heavy elements' by next to nothing, and Bi's in Bi₂Se₃ by over half.", "The gradients are those of the magnetic state, whose order, uneven filling of the orbitals or slight distortion can give a site a gradient or an asymmetry that the structure's symmetry forbids. Where it makes a site's atoms differ, the largest is given. An NQR line leaves out the hyperfine field of that order, which would split it.", "The remaining notes are on the crystal's structure and ground state.", "r²SCAN leaves the 4f electron of trivalent Ce at the Fermi level, which can make an insulator a metal. A partly filled 4f shell has several states in r²SCAN, and a calculation can end in one that is up to 0.1 eV per atom above the lowest.", "r²SCAN can give a metal moments that are too large, or that the real one lacks, and can choose the wrong order."], "caution": "Some of these results are doubtful; see the notes after them.", "structure": {"cell": {"a": 10.953, "b": 13.529, "c": 6.589}, "sites": [["Ce", "4a", 0, 0.1067, 0], ["Ce", "8b", 0.1825, 0.3963, 0.0783], ["Zn", "4a", 0, 0.3032, 0.6196], ["S", "4a", 0, 0.2797, 0.2701], ["S", "4a", 0, 0.4618, 0.7695], ["S", "8b", 0.1604, 0.0253, 0.2891], ["S", "8b", 0.1654, 0.2334, 0.7976]], "relaxed_in": "r²SCAN", "starting_structure": "a calculated one from the Alexandria database"}, "values": {"sites": {"Ce1": {"Vzz_1e21_V_per_m2": null}, "Ce2": {"Vzz_1e21_V_per_m2": null}, "Zn": {"Vzz_1e21_V_per_m2": -1.71, "asymmetry": 0.02, "Vzz_axis": "towards a neighbouring S", "isotope": "67Zn", "quadrupole_coupling_size_MHz": 5.06, "highest_NQR_line_MHz": 1.52}, "S1": {"Vzz_1e21_V_per_m2": 6.34, "asymmetry": 0.21, "isotope": "33S", "quadrupole_coupling_size_MHz": 10.6, "highest_NQR_line_MHz": 5.36}, "S2": {"Vzz_1e21_V_per_m2": 2.64, "asymmetry": 0.0, "isotope": "33S", "quadrupole_coupling_size_MHz": 4.43, "highest_NQR_line_MHz": 2.22}, "S3": {"Vzz_1e21_V_per_m2": -0.63, "asymmetry": 0.85, "isotope": "33S", "quadrupole_coupling_size_MHz": 1.05, "highest_NQR_line_MHz": 0.586}, "S4": {"Vzz_1e21_V_per_m2": 3.81, "asymmetry": 0.43, "isotope": "33S", "quadrupole_coupling_size_MHz": 6.4, "highest_NQR_line_MHz": 3.3}}}, "ground_state": {"method": "r²SCAN", "program": "dft", "energy_above_hull_meV_per_atom": 31, "magnetic_order": "ferromagnetic", "kind_of_order_is_decided_in_this_method": false}, "notes_on_the_results": {"notes": ["In 10²¹ V/m², Vzz comes out as +3.7 (asymmetry 0.19) at Ce1 and −6.96 (asymmetry 0.59) at Ce2. That isn't given as a value, since the f shell may be partly filled, and this calculation can't be relied on for which of its orbitals are filled.", "Among the atoms of Zn, Vzz lies along 2 different directions.", "At S1, S2, S3 and S4, a coarser mesh of k-points may change the gradient by up to a quarter, or by 0.04 × 10²¹ V/m² where it is small.", "Where the asymmetry is near 1, Vzz's sign and axis say little.", "The remaining notes are on the crystal's structure and ground state.", "The magnetic order is undecided, since the lowest states are too close to rank with confidence."]}, "run_times": {"this_property": ["r²SCAN single point with electric field gradients, with its SCF unconverged (20 atoms, 384 k-points, spin-polarised): 3.4 h on 16 vCPUs (Intel Xeon).", "r²SCAN single point with electric field gradients (20 atoms, 384 k-points, spin-polarised): 36 min on 32 vCPUs (Intel Xeon).", "r²SCAN single point with electric field gradients (20 atoms, 192 k-points, spin-polarised): 22 min on 16 vCPUs (Intel Xeon).", "Together these used 80 vCPU-hours."]}}